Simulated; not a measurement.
{"formula": "MnS", "space_group": "P6_3mc", "property": "lattice thermal conductivity", "of": {"temperature_K": 600}, "method": {"name": "the phonons' Boltzmann equation with three-phonon, four-phonon and isotope scattering but none by spins, and wave-like tunnelling between branches, on forces from r²SCAN", "program": "The DFT code, phono3py 4.13 and FourPhonon 1.3, with our own scripts for the force constants", "known_error": "In our tests near 300 K, some in PBEsol, crystals that were too anharmonic for this method or had imaginary modes came out at 0.3 to 4 times the measured value."}, "notes": ["Wavevectors q are in the reciprocal axes of the conventional cell.", "The remaining notes are on the crystal's structure and ground state.", "r²SCAN can choose the wrong magnetic order, or give one to a crystal that really has none."], "caution": "Some of these results are doubtful; see the notes after them.", "values": {"conductivity_W_per_m_K": null}, "structure": {"cell": {"a": 3.92, "c": 6.426}, "sites": [["Mn", "2b", "1/3", "2/3", 0], ["S", "2b", "1/3", "2/3", 0.3744]], "relaxed_in": "r²SCAN", "starting_structure": "a calculated one from the Materials Project"}, "ground_state": {"method": "r²SCAN", "program": "dft", "energy_above_hull_meV_per_atom": 0, "magnetic_order": "antiferromagnetic"}, "notes_on_the_results": {"notes": ["The conductivity isn't settled, since in displacements as large as thermal motion's at 600 K the cubic forces are 32.8% of the harmonic ones, and we trust force constants of the lattice at rest only up to 30%. Its phonons' widths are on average 4.8% of their frequencies. The fitted force constants give no imaginary phonon.", "The solution itself came to 6.28 W/(m K), as a mean over directions. That and the figures below may be far off, and count as no values. In our tests, crystals that were too anharmonic mostly came out at 0.4 to 0.9 times their measured conductivities, but CuI at 4 times. The force constants were fitted to the forces in 40 randomly displaced supercells, with Born charges found by perturbation theory with PBEsol+U, on the crystal as relaxed in that, with a U of 3.9 eV on Mn.", "By direction, the solution came to 6.17 W/(m K) in the plane of a and b, and 6.52 along c.", "The forces are those of the antiferromagnetic state that was calculated, at 0 K. Its spins then have less symmetry than the crystal, so the fit averages the force constants over their domains, and misses the harmonic forces by 5.7%. Heat that the spins carry is left out, and so is their scattering of phonons. That scattering would lower the lattice's part, above all where the spins are disordered. In our test at 300 K, MnF₂, MnO and MnTe, and NiO and Fe₂O₃ with a U, came out at 0.7 to 1.4 times their measured conductivities, but Cr₂O₃ at 3.4 times.", "The heat capacity is 1.89 MJ/(m³ K). In displacements as large as classical thermal motion's, the cubic forces are 33% of the harmonic ones. The strongest bonds set that figure, which says little of a loosely held atom. Over all the modes, most of which carry little heat, the phonons' widths are on average 4.8% of their frequencies, and would be 3.1% without four-phonon scattering. Four-phonon collisions make 42% of the scattering of those that carry the heat.", "Half of the heat is carried by phonons below 46 cm⁻¹, and nine tenths below 95, in a spectrum that reaches 344 and whose widest gap runs from 204 to 272. Half is carried by free paths of over 52 nm, in modes that hold 1.0% of the heat capacity. Half is carried by phonons that are faster than 2.3 km/s, and half by those that live longer than 24 ps. These medians follow whichever modes still carry the heat, so more scattering can raise them.", "By frequency, in steps of 20 cm⁻¹ from zero, the shares of the heat are 9, 34, 25, 16, 7, 3 and 2%, with 4% above 140. By branch, counted from the lowest at each wavevector, the first 6 carry 23, 29, 30, 6, 11 and 1%, and the other 6 together 1%.", "These are the 8 modes with the largest shares of the heat on this mesh of 3,971 wavevectors, each with its number of equivalent wavevectors, its frequency, speed and lifetime, and their joint share: branch 3 at q = (1/19, 0, 1/11), ×12, 36 cm⁻¹, 5.0 km/s, 82 ps, 7.6%; branch 3 at q = (1/19, 0, 0), ×6, 25 cm⁻¹, 4.9 km/s, 140 ps, 7.1%; branch 2 at q = (1/19, 0, 1/11), ×12, 16 cm⁻¹, 2.7 km/s, 110 ps, 3.0%; branch 3 at q = (0, 0, 1/11), ×2, 26 cm⁻¹, 5.5 km/s, 140 ps, 3.0%; branch 3 at q = (1/19, 0, 2/11), ×12, 55 cm⁻¹, 5.0 km/s, 24 ps, 1.8%; branch 3 at q = (1/19, 1/19, 1/11), ×12, 51 cm⁻¹, 4.8 km/s, 24 ps, 1.7%; branch 1 at q = (1/19, 0, 0), ×6, 11 cm⁻¹, 2.1 km/s, 170 ps, 1.7%; branch 2 at q = (1/19, 0, 0), ×6, 13 cm⁻¹, 2.5 km/s, 120 ps, 1.7%. The modes nearest Γ also stand for the longer waves that the mesh misses, so their shares, and those of the lowest frequencies, depend on the mesh. The four-phonon rates are sampled at random, so the lifetime and share of a mode that is scattered mostly that way can be far off.", "It would be 108% higher without four-phonon scattering, the same with one isotope of each element, and 1% higher by relaxation times. The rise without four-phonon scattering is more than those collisions' share suggests, partly since it rests on modes with little other scattering, which are sampled coarsely. Tunnelling between modes gives 2% of it, or 0.14 W/(m K), which is left out of the shares of the heat above. Our own correction for the longest sound waves, which phono3py's mesh samples poorly, gives 11% of the conductivity. In grains of 100 nm, whose walls scatter every phonon, it is 3.67 W/(m K), or 58% as much. That includes 0.14 W/(m K) of tunnelling, which was calculated again with the walls' scattering added to the modes' widths. Of the heat in those grains, tunnelling aside, half is carried below 61 cm⁻¹ and nine tenths below 123, and the lowest three branches carry 70%.", "By the fitted force constants, the lowest optical mode at Γ is 62 cm⁻¹, moving the atoms mostly perpendicular to c, with 67% of its kinetic energy on Mn and 33% on S; and the lowest mode of the waves that double the cell, at A, is 45 cm⁻¹, moving the atoms mostly perpendicular to c, with 65% of its kinetic energy on Mn and 35% on S. A mode can be low because its atoms are heavy, so these shares needn't show which atom is held most loosely.", "At 600 K its phonons are strongly damped. Heat then also shifts their frequencies, which is left out, and can change the value by a third or more.", "A separate calculation of its harmonic spectrum, by frozen waves, found no imaginary mode at its own wavevectors.", "The remaining notes are on the crystal's structure and ground state.", "In its magnetic order, a distortion strains the crystal by up to 0.3%, which is averaged out in the structure that is given.", "Without a U, the gap in r²SCAN of a compound with moments on an open d shell can be several times too narrow."]}, "run_times": {"this_property": ["Drawing of randomly displaced supercells: 1 s on 4 vCPUs (AMD EPYC).", "r²SCAN single point, 44 runs (spin-polarised): from 18 s (48 atoms, 2×2×2 k-mesh) to 78 s (80 atoms, 12 k-points) on 16 vCPUs (AMD EPYC), summing to 24 min.", "PBEsol+U single point, 2 runs (16 atoms, spin-polarised): 14 s (36 k-points) and 26 s (120 k-points) on 4 vCPUs (AMD EPYC).", "PBEsol+U relaxation (16 atoms, 36 k-points, spin-polarised, 5 steps): 9 s on 16 vCPUs (AMD EPYC).", "PBEsol+U single point with band energies, 2 runs (16 atoms, 120 k-points, spin-polarised): 7 s (bands at 8 k-points) and 24 s (bands at 66 k-points) on 16 vCPUs (AMD EPYC).", "PBEsol+U DFPT permittivity and Born charges with their ground state (16 atoms, 48 k-points, further k-points of its own for the field's response, spin-polarised): 42 s on 16 vCPUs (AMD EPYC).", "phono3py and FourPhonon, phonon Boltzmann transport with three-phonon scattering and randomly sampled four-phonon processes, after a fit of force constants to given forces (4 atoms, 3,971 three-phonon q-points): 3.1 min on 16 vCPUs (AMD EPYC).", "Together these used 7.8 vCPU-hours."]}}